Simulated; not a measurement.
{"formula": "Mg2Ag6Ga", "space_group": "P4_2/mnm", "property": "relaxed structure and formation energy", "method": {"name": "r²SCAN", "program": "dft", "known_error": "On alloys and other crystals with few anions or none in our tests, it missed measured formation enthalpies by 0.05 eV per atom and volumes by 1.5% on average. Its competing phases and elements may have used any of our builds. Put on one zero, their energies agreed within 0.13 meV per atom in nine of ten, but about one magnetic run in fifty ended in another state."}, "notes": ["A learned potential took the relaxation's first steps, and DFT finished it. No distortion of lower symmetry was looked for, except any that an order of spins or orbitals brings, so the crystal may be unstable against one.", "The hull is built from a list of measured and predicted phases of these elements, in the same method. Most of those were relaxed by a learned potential and then loosely by DFT, which in a few left the potential's cell as it was.", "In our tests the cohesive energies of 22 transition metals missed by 0.4 eV per atom on average, and a compound carries its elements' errors in proportion.", "The states at the Fermi level are averaged over about 0.1 eV.", "A label such as Ag1 counts that element's sites, in the structure's order.", "The formation energy is relative to hcp Mg, fcc Ag and α-Ga.", "Our list of phases has no other structure of this formula, so none was compared."], "structure": {"cell": {"a": 8.458, "c": 4.326}, "sites": [["Mg", "4f", 0.3066, 0.3066, 0], ["Ag", "4g", 0.3629, 0.6371, 0], ["Ag", "8i", 0.0241, 0.6673, 0], ["Ga", "2a", 0, 0, 0]], "relaxed_in": "r²SCAN", "before_relaxation": {"source": "a calculated one from the Alexandria database", "space_group": "P4_2/mnm", "cell": {"a": 8.605, "c": 4.314}, "sites": [["Mg", "4f", 0.3101, 0.3101, 0], ["Ag", "4g", 0.3601, 0.6399, 0], ["Ag", "8i", 0.0203, 0.6682, 0], ["Ga", "2a", 0, 0, 0]]}}, "values": {"formation_energy_eV_per_atom": -0.114, "energy_above_hull_meV_per_atom": 2, "cohesive_energy_eV_per_atom": 2.72, "band_gap_eV": 0.0, "states_at_fermi_level_per_eV_per_atom": 0.23, "unenhanced_sommerfeld_coefficient_mJ_per_K2_per_mol_of_atoms": 0.55, "density_g_per_cm3": 8.22, "volume_Å3_per_atom": 17.19, "magnetic_order": "none", "dimensions_of_bonding": 3, "is_polar": false, "nearest_neighbours_Å": {"Ag–Ga": 2.71, "Mg–Ag": 2.81}, "neighbours": {"Mg": "10 Ag at 2.81 to 2.96 Å and 2 Ga at 3.17 Å [cuboctahedron]", "Ag1": "2 Ga at 2.71 Å, 4 Mg (2 at 2.84 and 2 at 2.96 Å) and 6 Ag (2 at 2.88 and 4 at 3.05 Å)", "Ag2": "3 Mg (1 at 2.81 and 2 at 2.85 Å), 1 Ga at 2.82 Å and 8 Ag at 2.86 to 3.05 Å [cuboctahedron]", "Ga": "8 Ag (4 at 2.71 and 4 at 2.82 Å) and 4 Mg at 3.17 Å [distorted cuboctahedron]"}, "lowest_mixture_of_other_formulas": [{"formula": "MgAg3", "space_group": "Cmcm", "share_of_atoms": 0.756, "formation_energy_eV_per_atom": -0.13, "structure_is_by_analogy": true}, {"formula": "Ag7Ga2", "space_group": "P-62m", "share_of_atoms": 0.128, "formation_energy_eV_per_atom": -0.014, "structure_is_by_analogy": true}, {"formula": "Mg2Ga5", "space_group": "I4/mmm", "share_of_atoms": 0.116, "formation_energy_eV_per_atom": -0.137, "structure_is_from": "the Materials Project"}], "energy_above_that_mixture_meV_per_atom": 2}, "notes_on_the_results": {"notes": ["The relaxed crystal is itself among the listed phases, one from Alexandria.", "No lower state came from starting with parallel spins."]}, "run_times": {"relaxation_and_ground_state": ["The learned potential PET-MAD, first guess at the structure, which DFT may not use (18 atoms): 15 s on 4 vCPUs (AMD EPYC).", "r²SCAN single point, 4 runs (18 atoms): from 13 s to 38 s (both of those: 108 k-points, spin-polarised, light settings) on 4 vCPUs, summing to 1.8 min.", "r²SCAN single point (18 atoms, 300 k-points): 9 s on 16 vCPUs (AMD EPYC).", "r²SCAN relaxation, 2 runs (18 atoms): 16 s (108 k-points, 8 steps) and 18 s (300 k-points, 4 steps) on 16 vCPUs (AMD EPYC).", "r²SCAN single point with band energies (18 atoms, 160 k-points, bands at 84 k-points): 13 s on 16 vCPUs (AMD EPYC).", "Together these used 23 vCPU-minutes."]}}